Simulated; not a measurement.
{"formula": "LiMg(NH3)2(BH4)3", "space_group": "P6_3/m", "property": "band gap", "method": {"name": "HSE06, without phonons or spin–orbit coupling, but for the values that name the coupling", "program": "dft"}, "structure": {"cell": {"a": 7.778, "c": 7.845}, "sites": [["Li", "2b", 0, 0, 0], ["Mg", "2c", "1/3", "2/3", 0.25], ["B", "6h", 0.0567, 0.3061, 0.25], ["N", "4f", "1/3", "2/3", 0.5205], ["H", "6h", 0.0313, 0.4496, 0.25], ["H", "6h", 0.1247, 0.7674, 0.25], ["H", "12i", 0.0221, 0.7881, 0.6216], ["H", "12i", 0.227, 0.6921, 0.5698]], "relaxed_in": "r²SCAN", "starting_structure": "a calculated one from the Open Quantum Materials Database"}, "values": {"band_gap_eV": 7.89, "gap_type": "direct", "valence_top_at": "Γ", "conduction_bottom_at": "Γ", "least_direct_gap_eV": 7.89, "band_gap_with_spin_orbit_eV": 7.89}, "ground_state": {"method": "r²SCAN", "program": "dft", "energy_above_hull_meV_per_atom": 0, "band_gap_eV": 6.99, "magnetic_order": "none"}, "notes_on_the_results": {"notes": ["Spin–orbit coupling doesn't change the gap in r²SCAN on this structure, and so is taken not to change HSE06's.", "The remaining notes are on the crystal's structure and ground state.", "The crystal's relaxation began in space group P6_3 with 50 atoms in the primitive cell, and ended within 0.03 Å of the higher symmetry of space group P6_3/m."], "on_the_method": {"known_error": "In our tests on 19 crystals other than halides to which it gave over 6 eV, HSE06 missed the measured gap, mostly an edge of absorption, by 0.65 eV on average, and was usually too narrow."}}, "run_times": {"this_property": ["HSE06 single point with band energies (50 atoms, 3×3×3 k-mesh, bands at 4 k-points): 28 s on 16 vCPUs (AMD EPYC).", "r²SCAN+SOC single point with band energies (50 atoms, 3×3×3 k-mesh, with a search for the band edges over many further k-points): 13 s on 16 vCPUs (AMD EPYC).", "Together these used 11 vCPU-minutes.", "Of these, the runs added for a study of the band edges with spin–orbit coupling (methods run: r²SCAN+SOC) used 3.5 vCPU-minutes.", "A calculation may also rest on runs that weren't added for it."]}}